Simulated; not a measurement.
{"formula": "AgAlSeS", "space_group": "Cc", "property": "surface energy and band edges", "of": {"face": "(0 1 0)", "termination": "AgSe, with Al at 0.17 Å beneath it as cut"}, "method": {"name": "r²SCAN on a slab, with HSE06 for the band edges that are marked so", "program": "dft", "known_error": "In our tests on ten faces, ionisation energies were on average 0.4 eV off in HSE06 and 0.8 in r²SCAN, and up to 1.1 and 1.7 too low (MgO), and seven faces' affinities 0.3 and 0.4 eV off on average, and up to 0.9 and 1.2; the surface energy is untested."}, "notes": ["The cut breaks 4.5 Ag–S (2.55 Å) and 4.5 Al–Se (2.39 Å) bonds per nm², for the two new faces together.", "The slab is bare and stoichiometric. A learned potential (PET-OMat) chose its cut and starting positions, from which r²SCAN relaxed it, with its middle held. A reconstruction may have been missed.", "The remaining notes are on the crystal's structure and ground state.", "r²SCAN puts Cu's and Ag's filled d levels too high, so such a compound's gap is typically 0.6 to 1.1 eV too narrow, and can close."], "structure": {"cell": {"a": 8.291, "b": 8.303, "c": 6.677, "beta": 127.36}, "sites": [["Ag", "4a", 0, 0.1414, 0], ["Al", "4a", 0.016, 0.3799, 0.5011], ["Se", "4a", 0.1545, 0.1399, 0.747], ["S", "4a", 0.1173, 0.4013, 0.2543]], "relaxed_in": "r²SCAN", "starting_structure": "a calculated one, made by putting other elements into a structure from the Materials Project or the Crystallography Open Database and relaxing it with the learned potential PET-OMat", "slab": {"atoms": 40, "thickness_A": 20.8, "surface_cell": {"a": 6.68, "b": 6.79, "gamma": 104.0}}}, "values": {"surface_energy_J_per_m2": 0.47, "ionisation_energy_eV": 6.13, "electron_affinity_eV": 4.01, "ionisation_energy_hse06_eV": 6.56, "electron_affinity_hse06_eV": 3.87, "gap_at_face_eV": 2.12, "tensile_surface_stress_averaged_over_directions_N_per_m": 0.5, "outer_atoms_move_out_from_slab_middle_A": {"Se": 0.45, "Ag": -0.58}}, "ground_state": {"method": "r²SCAN", "program": "dft", "energy_above_hull_meV_per_atom": 4, "magnetic_order": "none"}, "notes_on_the_results": {"notes": ["Another cut of this face gives 0.51 J/m²."]}, "run_times": {"this_property": ["The learned potential PET-OMat, first guess at the structure, which DFT may not use (8 atoms): 9 s on 4 vCPUs (Intel Xeon).", "The learned potential PET-OMat, screening and relaxations of candidate slabs, 3 runs (at most 128 atoms): from 69 s (1 face) to 5.1 min (13 faces) on 16 vCPUs (AMD EPYC), summing to 7.5 min.", "r²SCAN single point, 14 runs (cell with vacuum): from 15 s (24 atoms, 12 k-points) to 31 s (32 atoms, 12 k-points) on 16 vCPUs (AMD EPYC), summing to 5.0 min.", "r²SCAN single point, 11 runs: from 11 s (8 atoms, 54 k-points) to 49 s (24 atoms, 9 k-points, cell with vacuum) on 4 vCPUs (AMD EPYC), summing to 4.7 min.", "r²SCAN relaxation in a fixed cell, 12 runs (9 k-points, cell with vacuum): from 18 s (24 atoms, 5 steps) to 43 s (32 atoms, 6 steps) on 16 vCPUs (AMD EPYC), summing to 5.7 min.", "r²SCAN single point with band energies, 6 runs (cell with vacuum): from 60 s (40 atoms, 9 k-points, bands at 20 k-points) to 69 s (32 atoms, 12 k-points, bands at 29 k-points) on 16 vCPUs (AMD EPYC), summing to 6.4 min.", "r²SCAN single point with band energies, 2 runs (8 atoms, bands at 1 k-point): 7 s (45 k-points) and 10 s (60 k-points) on 4 vCPUs (AMD EPYC).", "HSE06 single point with band energies (8 atoms, 60 k-points, bands at 3 k-points): 26 s on 16 vCPUs (AMD EPYC).", "HSE06 single point, 6 runs (24 atoms, cell with vacuum): from 2.8 min (4 k-points) to 4.9 min (6 k-points) on 16 vCPUs (AMD EPYC), summing to 25 min.", "Together these used 14 vCPU-hours.", "These runs were for 6 cuts of its faces together."]}}